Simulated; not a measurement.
{"formula": "LaMgAu2Ga", "space_group": "I-4m2", "property": "optical response and colour of a metal", "method": {"name": "r²SCAN", "program": "dft", "known_error": "In our tests on 21 metals, its reflectance near 633 nm missed the measured one by 4 percentage points in the median, but by 19 to 28 in copper, TiN and AuAl₂, and in an earlier test by 38 in VN."}, "notes": ["The spectrum is that of independent particles, without local fields or spin–orbit coupling. The free electrons' damping isn't calculated, but taken as 0.1 eV. The transitions between bands are smeared by 0.1 eV, and their lifetimes, which would smooth peaks and dips, are left out.", "A reflectance is a flat surface's at normal incidence, and the colour is that of its mirror reflection in daylight. They and ε are means over polarisations. The film is free-standing and has that mean ε, and the sunlight is AM1.5G. The sphere is far smaller than the wavelength, and a value for a range is a mean over photon energy. The dip is the lowest clear local minimum from 390 to 750 nm, and its place is only rough.", "r²SCAN puts the filled d bands of Au too high, so any transitions from them begin too low, in a true metal by some tenths of an eV. r²SCAN misplaces the f levels of La, so the transitions from or to them are unreliable.", "The lowest plasmon is taken as the first energy at which ε₁ rises through zero with an ε₂ under 2, or under 5 if that zero is sharp. The strongest peak of energy loss can lie far higher. Over 8 eV ε₁ often grazes zero, so the plasmon can be many eV wide, and another zero could have counted. Its energy hasn't been tested against measurement."], "values": {"unscreened_plasma_energy_of_free_electrons_eV": 5.15, "least_unscreened_plasma_energy_over_polarisations_eV": 4.38, "polarisation_of_plasmon_and_onset": "across c", "lowest_plasmon_eV": 12.25, "interband_onset_eV": null, "reflectance_percent": {"450 nm": 47, "550 nm": 54, "633 nm": 62, "650 nm": 62}, "permittivity_at_633_nm": {"ε1": -7.3, "ε2": 13}, "dip_in_reflectance": {"wavelength_nm": 480, "reflectance_percent": 46}, "interband_ε2": {"0.5 eV": 98, "0.75 eV": 46, "1 eV": 28, "1.25 eV": 19, "1.5 eV": 20, "2 eV": 12, "3 eV": 11, "5 eV": 5.9}, "plasmonic_quality_−ε1/ε2_at_633_nm": 0.56, "colour_CIELAB": {"L*": 79, "a*": 3, "b*": 8, "C*": 9}, "sunlight_absorbed_by_an_opaque_piece_percent": 34, "daylight_through_a_10_nm_film_percent": 35, "width_of_hyperbolic_range_eV": 0.0, "absorption_of_a_small_sphere_in_water_um2_per_um3": {"400 to 700 nm": 23, "700 to 1350 nm": 5.1}, "mean_interband_ε2_from_800_to_2500_nm": 37}, "structure": {"cell": {"a": 4.226, "c": 12.279}, "sites": [["La", "2a", 0, 0, 0], ["Mg", "2c", 0, 0.5, 0.25], ["Au", "4e", 0, 0, 0.3861], ["Ga", "2d", 0, 0.5, 0.75]], "relaxed_in": "r²SCAN", "starting_structure": "a calculated one from the Alexandria database"}, "ground_state": {"method": "r²SCAN", "program": "dft", "energy_above_hull_meV_per_atom": 63, "magnetic_order": "none"}, "notes_on_the_results": {"notes": ["The free electrons' plasma energy is 5.15 eV (5.5 across c and 4.4 along c). The plasmon is given for light polarised across c, where the crystal conducts best. That polarisation's ε₁ first rises through zero at 4.32 eV, but with an ε₂ of 4.5 that is too damped to count as a plasmon. With such a loss a zero counts only if its width is under a fifth of its energy, and this one's width is 1.45 eV. The lowest zero that is sharp, or has little loss, is the plasmon at 12.25 eV.", "Up to 8 eV, the mean ε₂ of the transitions between bands has a local peak of 6.6 at 4.8 eV. For light polarised across c, the ε₂ of the transitions between bands is already over 1 at 0.3 eV, the lowest energy that is looked at, so no onset is given. A clear window, in which it stays under 1 just above the plasmon, is looked for only where the plasmon lies under 5 eV.", "At 633 nm, depending on the polarisation, it reflects 64% across c and 59% along c, a contrast of 5 points.", "Between 0.5 and 5 eV, a small sphere of it in water absorbs with its most prominent peak at 4.04 eV, where its cross-section for each volume is 78 μm² per μm³ and ε is −1.7 + 4.6i for the polarisation that absorbs most. The sphere's plasmon needs ε₁ near −3.5 and a small ε₂.", "From 4.33 eV to 5.09 eV, ε₁ is negative for one polarisation and positive for another, and that is the widest of several such stretches. But to count as hyperbolic it has to be larger in size than ε₂ in both, and no such range is 0.05 eV wide. Within that stretch it comes nearest at 4.52 eV, where ε is 1.0 + 5.4i across c and −2.1 + 6.4i along c."]}, "run_times": {"this_property": ["r²SCAN single point with independent-particle optics (5 atoms, 576 k-points, 82 bands, k·p interpolation between the k-points): 2.3 min on 4 vCPUs (Intel Xeon)."]}}